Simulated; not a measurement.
{"formula": "Hg3CdCl8", "space_group": "R-3m", "property": "relaxed structure and formation energy", "method": {"name": "r²SCAN+rVV10", "program": "dft", "known_error": "On layered crystals in our tests, it missed measured formation enthalpies by 0.08 eV per atom and volumes by 1.9% on average. Its competing phases and elements may have used any of our builds. Put on one zero, their energies agreed within 0.13 meV per atom in nine of ten, but about one magnetic run in fifty ended in another state."}, "notes": ["The values with spin–orbit coupling rest on a further run, with no atom moved. All the others leave it out.", "The hull is built from a list of measured and predicted phases of these elements, in the same method. Most of those were relaxed by a learned potential and then loosely by DFT, which in a few left the potential's cell as it was.", "A label such as Cl1 counts that element's sites, in the structure's order.", "The formation energy is relative to solid Hg, hcp Cd and Cl₂ molecules.", "Our list of phases has no other structure of this formula, so none was compared.", "The gap of a halide in r²SCAN+rVV10 is typically 25 to 35% too narrow, by our tests."], "values": {"formation_energy_eV_per_atom": -0.97, "energy_above_hull_meV_per_atom": 21, "cohesive_energy_eV_per_atom": 2.14, "band_gap_eV": 2.57, "gap_is_direct": true, "least_direct_gap_eV": 2.57, "density_g_per_cm3": 5.47, "volume_Å3_per_atom": 25.24, "magnetic_order": "none", "formation_energy_with_spin_orbit_eV_per_atom": -0.96, "band_gap_with_spin_orbit_eV": 2.52, "least_direct_gap_with_spin_orbit_eV": 2.52, "dimensions_of_bonding": 2, "is_polar": false, "nearest_neighbours_Å": {"Cd–Cl": 2.64, "Hg–Cl": 2.68}, "neighbours": {"Hg": "6 Cl (2 at 2.68 and 4 at 2.69 Å) [HgCl₆ octahedron, angles 85 to 95°]", "Cd": "6 Cl at 2.64 Å [CdCl₆ octahedron]", "Cl1": "3 Hg at 2.68 Å", "Cl2": "1 Cd at 2.64 Å and 2 Hg at 2.69 Å"}, "shortest_distances_of_other_pairs_Å": {"Hg–Hg": 3.88, "Hg–Cd": 3.88}, "lowest_mixture_of_other_formulas": [{"formula": "HgCl2", "space_group": "Pnma", "share_of_atoms": 0.75, "formation_energy_eV_per_atom": -0.845, "structure_is_from": "the Materials Project"}, {"formula": "CdCl2", "space_group": "R-3m", "share_of_atoms": 0.25, "formation_energy_eV_per_atom": -1.429, "structure_is_from": "the Materials Project"}], "energy_above_that_mixture_meV_per_atom": 21}, "structure": {"cell": {"a": 7.77, "c": 17.376}, "sites": [["Hg", "9d", 0.5, 0, 0.5], ["Cd", "3b", 0, 0, 0.5], ["Cl", "6c", 0, 0, 0.2506], ["Cl", "18h", 0.164, 0.836, 0.5836]], "relaxed_in": "r²SCAN+rVV10", "before_relaxation": {"source": "a calculated one from the Alexandria database", "space_group": "C2/m", "cell": {"a": 13.851, "b": 7.811, "c": 7.669, "beta": 122.89}, "sites": [["Hg", "2a", 0, 0, 0], ["Hg", "4f", 0.25, 0.25, 0.5], ["Cd", "2b", 0, 0.5, 0], ["Cl", "4i", 0.2451, 0, 0.2607], ["Cl", "4i", 0.2675, 0, 0.7618], ["Cl", "8j", 0.0072, 0.2497, 0.244]]}}, "notes_on_the_results": {"notes": ["DFT reaches this structure both by itself and after a learned potential has taken the relaxation's first steps. No distortion of lower symmetry was looked for, except any that an order of spins or orbitals brings, so the crystal may be unstable against one.", "The crystal's relaxation began in space group C2/m with 12 atoms in the primitive cell, and ended within 0.03 Å of the higher symmetry of space group R-3m.", "Through its 6 Cl, Hg shares edges with 4 Hg and 2 Cd. Through its 6 Cl, Cd shares edges with 6 Hg.", "The strongest bonds, judged by their lengths, form layers, and the shortest contact between those is Cl–Cl at 3.63 Å.", "No moments survive from a start with parallel spins.", "The band gap is direct, at Γ."]}, "run_times": {"relaxation_and_ground_state": ["The learned potential PET-MAD, first guess at the structure, which DFT may not use (12 atoms): 19 s on 4 vCPUs (Intel Xeon).", "r²SCAN+rVV10 single point, 3 runs (12 atoms): from 10 s (24 k-points) to 20 s (3×3×3 k-mesh, spin-polarised) on 4 vCPUs (Intel Xeon), summing to 49 s.", "r²SCAN+rVV10 relaxation, 3 runs (12 atoms): from 6 s (24 k-points, 5 steps) to 14 s (5×5×5 k-mesh, 2 steps) on 16 vCPUs, summing to 29 s.", "r²SCAN+rVV10 relaxation (12 atoms, 16 k-points, 6 steps): 18 s on 4 vCPUs (Intel Xeon).", "r²SCAN+rVV10 single point with band energies (12 atoms, 36 k-points, bands at 91 k-points): 12 s on 16 vCPUs (Intel Xeon).", "r²SCAN+rVV10 single point with band energies (12 atoms, 36 k-points, bands at 5 k-points): 15 s on 4 vCPUs (Intel Xeon).", "r²SCAN+rVV10+SOC single point with band energies (12 atoms, 24 k-points, bands at 10 k-points): 12 s on 16 vCPUs (Intel Xeon).", "Together these used 21 vCPU-minutes."]}}